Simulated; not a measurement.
{"formula": "Ti6RuAs2", "space_group": "P-62m", "property": "optical response and colour of a metal", "method": {"name": "r²SCAN", "program": "dft", "known_error": "In our tests on 21 metals, its reflectance near 633 nm missed the measured one by 4 percentage points in the median, but by 19 to 28 in copper, TiN and AuAl₂, and in an earlier test by 38 in VN."}, "notes": ["The spectrum is that of independent particles, without local fields or spin–orbit coupling. The free electrons' damping isn't calculated, but taken as 0.1 eV. The transitions between bands are smeared by 0.1 eV, and their lifetimes, which would smooth peaks and dips, are left out.", "A reflectance is a flat surface's at normal incidence, and the colour is that of its mirror reflection in daylight. They and ε are means over polarisations. The film is free-standing and has that mean ε, and the sunlight is AM1.5G. The sphere is far smaller than the wavelength, and a value for a range is a mean over photon energy. The dip is the lowest clear local minimum from 390 to 750 nm, and its place is only rough.", "These are the figures of the magnetic order that is given, and can change much with that order. The plasma energy and colour can be far off if the moments are false.", "The lowest plasmon is taken as the first energy at which ε₁ rises through zero with an ε₂ under 2, or under 5 if that zero is sharp. The strongest peak of energy loss can lie far higher. Over 8 eV ε₁ often grazes zero, so the plasmon can be many eV wide, and another zero could have counted. Its energy hasn't been tested against measurement."], "caution": "The crystal's structure or ground state is in some doubt; see the notes after the results.", "values": {"unscreened_plasma_energy_of_free_electrons_eV": 2.71, "least_unscreened_plasma_energy_over_polarisations_eV": 1.95, "polarisation_of_plasmon_and_onset": "along c", "lowest_plasmon_eV": 9.59, "interband_onset_eV": null, "reflectance_percent": {"450 nm": 48, "550 nm": 53, "633 nm": 60, "650 nm": 60}, "permittivity_at_633_nm": {"ε1": -3.7, "ε2": 24}, "dip_in_reflectance": {"wavelength_nm": 470, "reflectance_percent": 47}, "interband_ε2": {"0.5 eV": 84, "0.75 eV": 52, "1 eV": 39, "1.25 eV": 37, "1.5 eV": 32, "2 eV": 23, "3 eV": 20, "5 eV": 9.5}, "plasmonic_quality_−ε1/ε2_at_633_nm": 0.15, "colour_CIELAB": {"L*": 78, "a*": 4, "b*": 5, "C*": 7}, "sunlight_absorbed_by_an_opaque_piece_percent": 41, "daylight_through_a_10_nm_film_percent": 24, "width_of_hyperbolic_range_eV": 0.0, "absorption_of_a_small_sphere_in_water_um2_per_um3": {"400 to 700 nm": 13, "700 to 1350 nm": 4.2}, "mean_interband_ε2_from_800_to_2500_nm": 45}, "structure": {"cell": {"a": 7.044, "c": 3.359}, "sites": [["Ti", "3f", 0.4135, 0, 0], ["Ti", "3g", 0.7409, 0, 0.5], ["Ru", "1a", 0, 0, 0], ["As", "2d", "1/3", "2/3", 0.5]], "relaxed_in": "r²SCAN", "starting_structure": "a calculated one from the Alexandria database"}, "ground_state": {"method": "r²SCAN", "program": "dft", "energy_above_hull_meV_per_atom": 105, "magnetic_order": "ferromagnetic", "kind_of_order_is_decided_in_this_method": false}, "notes_on_the_results": {"notes": ["The free electrons' plasma energy is 2.71 eV (1.9 across c and 3.8 along c). The plasmon is given for light polarised along c, where the crystal conducts best. That polarisation's ε₁ first rises through zero at 2.41 eV, but with an ε₂ of 16 that is too damped to count as a plasmon. The lowest zero that is sharp, or has little loss, is the plasmon at 9.59 eV.", "Up to 8 eV, the mean ε₂ of the transitions between bands has a local peak of 20 at 3.0 eV. For light polarised along c, the ε₂ of the transitions between bands is already over 1 at 0.3 eV, the lowest energy that is looked at, so no onset is given. A clear window, in which it stays under 1 just above the plasmon, is looked for only where the plasmon lies under 5 eV.", "The absorption of a small sphere of it in water has no strong, clear peak between 0.5 and 5 eV, but rises to 56 μm² per μm³ by 5 eV. The sphere's plasmon needs ε₁ near −3.5 and a small ε₂.", "From 0.65 eV to 1.81 eV, ε₁ is negative for one polarisation and positive for another, and that is the widest of several such stretches. But to count as hyperbolic it has to be larger in size than ε₂ in both, and no such range is 0.05 eV wide. Within that stretch it comes nearest at 1.04 eV, where ε is 10 + 39i across c and −11 + 41i along c.", "The remaining notes are on the crystal's structure and ground state.", "The magnetic order is undecided, since the lowest states are too close to rank with confidence. DFT often gives a metal weak moments that the real one lacks, so this one's may not be real."]}, "run_times": {"this_property": ["r²SCAN single point with independent-particle optics (9 atoms, 735 k-points, 140 bands, k·p interpolation between the k-points, spin-polarised): 5.8 min on 4 vCPUs (Intel Xeon)."]}}